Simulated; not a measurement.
{"series": "Wet etching by NH₃, with 3 further water molecules: Si(OH)₃ bound to another Si through O", "what_changes": "the group that leaves", "about": "These values are gathered from the members' own records, and the series may have further members that aren't given here. A pair of members is compared in the methods that have both. The methods disagree on it if two put it in opposite orders, each by more than any stated margin, and it's otherwise too close to tell if one is within that margin. Signs are counted likewise. A percentage is null where the mean size is within the margin. Agreement between methods doesn't show that they're right.", "quantities": [{"quantity": "the free-energy barrier at 25 °C, in kJ/mol, as the largest rise from the separate reactants, their complex or an intermediate", "methods_and_checks": ["Each cluster is a free molecule, whose name gives the bond that breaks after a dash, or as atoms 1 and 2 of its SMILES, and one step's rate isn't a film's etch rate. The functionals' values are def2-TZVPD single points by PySCF 2.15.1, in SMD water unless another continuum is named, on B3LYP-D4's structures, which a learned potential proposed, and with B3LYP-D4's vibrations. Any CCSD(T) is Psi4 1.11's DLPNO, with MP2's correction to the basis limit and ωB97M-V's solvation. The separate reactants are the cluster alone, and the etchant with its waters, each at 1 mol/L but for water, which is pure. Every method's barrier is along the path whose top is the lowest found by ωB97M-V, though it may start from a minimum beside that path, and every method's highest free energy is on that same path, which needn't be the lowest by the other methods. These calculations missed their check against measurements. ωB97M-V's barriers are 13 kJ/mol (17%) off on average for molecules in water, and order 49 of 53 clearly different pairs rightly, but its differences are about as far off as the measured ones are large. Against films' etch rates it's 27 kJ/mol (30%) off for Si, Ge and their compounds, and 44 (54%) too low for metals' oxides. It orders only 24 of 35 clear pairs of films rightly, and wrongly makes nitride faster than silica in dilute HF, and Ge slower than Si in H₂O₂."], "members": [{"member": "Si(OH)₃–OSiH₃", "note": "Associative.", "ωB97M-V": 114.7, "PBE0-D3(BJ)": 107.9, "r²SCAN-D4": 101.4, "LC-ωPBE-D3(BJ)": 115.3, "CCSD(T)": 124.9, "ωB97M-V in C-PCM": 115.0}, {"member": "Si(OH)₃–OSi(OH)₃", "note": "Associative.", "ωB97M-V": 100.2, "PBE0-D3(BJ)": 92.2, "r²SCAN-D4": 88.1, "LC-ωPBE-D3(BJ)": 100.0, "ωB97M-V in C-PCM": 100.1}], "agreement": {"margin": 4.0, "all methods": {"on_each_member's_sign": {"agree": 2, "disagree": 0}, "on_each_pair's_order": {"agree": 1, "disagree": 0}}, "PBE0-D3(BJ) against ωB97M-V": {"on_each_member's_sign": {"agree": 2, "disagree": 0}, "on_each_pair's_order": {"agree": 1, "disagree": 0}, "mean_difference": -7.4, "mean_absolute_difference_as_percent_of_the_mean_size": 6.9, "mean_absolute_difference_in_changes_between_members_as_percent_of_their_mean_size": 8.3}, "r²SCAN-D4 against ωB97M-V": {"on_each_member's_sign": {"agree": 2, "disagree": 0}, "on_each_pair's_order": {"agree": 1, "disagree": 0}, "mean_difference": -12.7, "mean_absolute_difference_as_percent_of_the_mean_size": 11.8, "mean_absolute_difference_in_changes_between_members_as_percent_of_their_mean_size": 8.3}, "LC-ωPBE-D3(BJ) against ωB97M-V": {"on_each_member's_sign": {"agree": 2, "disagree": 0}, "on_each_pair's_order": {"agree": 1, "disagree": 0}, "mean_difference": 0.2, "mean_absolute_difference_as_percent_of_the_mean_size": 0.4, "mean_absolute_difference_in_changes_between_members_as_percent_of_their_mean_size": 5.5}, "ωB97M-V in C-PCM against ωB97M-V": {"on_each_member's_sign": {"agree": 2, "disagree": 0}, "on_each_pair's_order": {"agree": 1, "disagree": 0}, "mean_difference": 0.1, "mean_absolute_difference_as_percent_of_the_mean_size": 0.2, "mean_absolute_difference_in_changes_between_members_as_percent_of_their_mean_size": 2.8}}}, {"quantity": "the path's highest free energy above the separate reactants at 25 °C, in kJ/mol", "methods_and_checks": ["Each cluster is a free molecule, whose name gives the bond that breaks after a dash, or as atoms 1 and 2 of its SMILES, and one step's rate isn't a film's etch rate. The functionals' values are def2-TZVPD single points by PySCF 2.15.1, in SMD water unless another continuum is named, on B3LYP-D4's structures, which a learned potential proposed, and with B3LYP-D4's vibrations. Any CCSD(T) is Psi4 1.11's DLPNO, with MP2's correction to the basis limit and ωB97M-V's solvation. The separate reactants are the cluster alone, and the etchant with its waters, each at 1 mol/L but for water, which is pure. Every method's barrier is along the path whose top is the lowest found by ωB97M-V, though it may start from a minimum beside that path, and every method's highest free energy is on that same path, which needn't be the lowest by the other methods. These calculations missed their check against measurements. ωB97M-V's barriers are 13 kJ/mol (17%) off on average for molecules in water, and order 49 of 53 clearly different pairs rightly, but its differences are about as far off as the measured ones are large. Against films' etch rates it's 27 kJ/mol (30%) off for Si, Ge and their compounds, and 44 (54%) too low for metals' oxides. It orders only 24 of 35 clear pairs of films rightly, and wrongly makes nitride faster than silica in dilute HF, and Ge slower than Si in H₂O₂."], "members": [{"member": "Si(OH)₃–OSiH₃", "ωB97M-V": 114.7, "PBE0-D3(BJ)": 107.9, "r²SCAN-D4": 101.4, "LC-ωPBE-D3(BJ)": 115.3, "CCSD(T)": 124.9, "ωB97M-V in C-PCM": 115.0}, {"member": "Si(OH)₃–OSi(OH)₃", "ωB97M-V": 100.2, "PBE0-D3(BJ)": 92.2, "r²SCAN-D4": 85.2, "LC-ωPBE-D3(BJ)": 100.0, "ωB97M-V in C-PCM": 100.1}], "agreement": {"margin": 4.0, "all methods": {"on_each_member's_sign": {"agree": 2, "disagree": 0}, "on_each_pair's_order": {"agree": 1, "disagree": 0}}, "PBE0-D3(BJ) against ωB97M-V": {"on_each_member's_sign": {"agree": 2, "disagree": 0}, "on_each_pair's_order": {"agree": 1, "disagree": 0}, "mean_difference": -7.4, "mean_absolute_difference_as_percent_of_the_mean_size": 6.9, "mean_absolute_difference_in_changes_between_members_as_percent_of_their_mean_size": 8.3}, "r²SCAN-D4 against ωB97M-V": {"on_each_member's_sign": {"agree": 2, "disagree": 0}, "on_each_pair's_order": {"agree": 1, "disagree": 0}, "mean_difference": -14.1, "mean_absolute_difference_as_percent_of_the_mean_size": 13.2, "mean_absolute_difference_in_changes_between_members_as_percent_of_their_mean_size": 11.7}, "LC-ωPBE-D3(BJ) against ωB97M-V": {"on_each_member's_sign": {"agree": 2, "disagree": 0}, "on_each_pair's_order": {"agree": 1, "disagree": 0}, "mean_difference": 0.2, "mean_absolute_difference_as_percent_of_the_mean_size": 0.4, "mean_absolute_difference_in_changes_between_members_as_percent_of_their_mean_size": 5.5}, "ωB97M-V in C-PCM against ωB97M-V": {"on_each_member's_sign": {"agree": 2, "disagree": 0}, "on_each_pair's_order": {"agree": 1, "disagree": 0}, "mean_difference": 0.1, "mean_absolute_difference_as_percent_of_the_mean_size": 0.2, "mean_absolute_difference_in_changes_between_members_as_percent_of_their_mean_size": 2.8}}}, {"quantity": "the free energy of the whole reaction with the neutral reagent, between separate molecules with no explicit water at 25 °C, in kJ/mol", "methods_and_checks": ["Each cluster is a free molecule, whose name gives the bond that breaks after a dash, or as atoms 1 and 2 of its SMILES, and one step's rate isn't a film's etch rate. The functionals' values are def2-TZVPD single points by PySCF 2.15.1, in SMD water unless another continuum is named, on B3LYP-D4's structures, which a learned potential proposed, and with B3LYP-D4's vibrations. Any CCSD(T) is Psi4 1.11's DLPNO, with MP2's correction to the basis limit and ωB97M-V's solvation. The separate reactants are the cluster alone, and the etchant with its waters, each at 1 mol/L but for water, which is pure.", "Against eight measured equilibria, ωB97M-V's net reactions are 28 kJ/mol (109%) too favourable for the four in which HF replaces a borate's OH, and 6 (47%) off on average for the rest."], "members": [{"member": "Si(OH)₃–OSiH₃", "ωB97M-V": 49.1, "PBE0-D3(BJ)": 47.3, "r²SCAN-D4": 51.2, "LC-ωPBE-D3(BJ)": 47.7, "CCSD(T)": 52.0, "ωB97M-V in C-PCM": 55.4}, {"member": "Si(OH)₃–OSi(OH)₃", "ωB97M-V": 44.4, "PBE0-D3(BJ)": 42.4, "r²SCAN-D4": 46.5, "LC-ωPBE-D3(BJ)": 43.0, "CCSD(T)": 46.6, "ωB97M-V in C-PCM": 51.0}], "agreement": {"margin": 4.0, "all methods": {"on_each_member's_sign": {"agree": 2, "disagree": 0}, "on_each_pair's_order": {"agree": 1, "disagree": 0}}, "PBE0-D3(BJ) against ωB97M-V": {"on_each_member's_sign": {"agree": 2, "disagree": 0}, "on_each_pair's_order": {"agree": 1, "disagree": 0}, "mean_difference": -1.9, "mean_absolute_difference_as_percent_of_the_mean_size": 4.1, "mean_absolute_difference_in_changes_between_members_as_percent_of_their_mean_size": 4.3}, "r²SCAN-D4 against ωB97M-V": {"on_each_member's_sign": {"agree": 2, "disagree": 0}, "on_each_pair's_order": {"agree": 1, "disagree": 0}, "mean_difference": 2.1, "mean_absolute_difference_as_percent_of_the_mean_size": 4.5, "mean_absolute_difference_in_changes_between_members_as_percent_of_their_mean_size": 0.0}, "LC-ωPBE-D3(BJ) against ωB97M-V": {"on_each_member's_sign": {"agree": 2, "disagree": 0}, "on_each_pair's_order": {"agree": 1, "disagree": 0}, "mean_difference": -1.4, "mean_absolute_difference_as_percent_of_the_mean_size": 3.0, "mean_absolute_difference_in_changes_between_members_as_percent_of_their_mean_size": 0.0}, "CCSD(T) against ωB97M-V": {"on_each_member's_sign": {"agree": 2, "disagree": 0}, "on_each_pair's_order": {"agree": 1, "disagree": 0}, "mean_difference": 2.55, "mean_absolute_difference_as_percent_of_the_mean_size": 5.5, "mean_absolute_difference_in_changes_between_members_as_percent_of_their_mean_size": 14.9}, "ωB97M-V in C-PCM against ωB97M-V": {"on_each_member's_sign": {"agree": 2, "disagree": 0}, "on_each_pair's_order": {"agree": 1, "disagree": 0}, "mean_difference": 6.45, "mean_absolute_difference_as_percent_of_the_mean_size": 13.8, "mean_absolute_difference_in_changes_between_members_as_percent_of_their_mean_size": 6.4}}}]}